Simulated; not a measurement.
{"formula": "AcOs2Si2", "space_group": "I4/mmm", "property": "Bader charges", "method": {"name": "r²SCAN, with Bader's analysis of the density", "program": "our DFT code", "known_error": "In our tests on over 100 crystals, our DFT code's and VASP's mean charges of an element differed by 0.01 e in the median, and by about 0.3 e at most, in perchlorates, where our DFT code's match a calculation with all the electrons."}, "notes": ["A Bader charge is not an oxidation state: in a salt it's usually smaller, and in an alloy it also counts how the atoms share the space.", "Our own script averages the atoms' charges, and gives any maximum of the density on a bond between two like atoms of a non-metal or metalloid to those atoms.", "Electrons between the atoms, as in an electride, count as an atom's unless the density has a maximum there.", "The values leave out spin–orbit coupling."], "structure": {"cell": {"a": 4.27, "c": 10.436}, "sites": [["Ac", "2a", 0, 0, 0], ["Os", "4d", 0, 0.5, 0.25], ["Si", "4e", 0, 0, 0.3535]], "relaxed_in": "r²SCAN", "starting_structure": "a calculated one from the Alexandria database"}, "values": {"mean_charges_e": {"Ac": 1.76, "Os": -1.47, "Si": 0.59}, "mean_basin_volumes_Å3": {"Ac": 23.0, "Os": 22.2, "Si": 13.9}}, "ground_state": {"method": "r²SCAN", "program": "our DFT code", "energy_above_hull_meV_per_atom": 0, "magnetic_order": "none"}, "run_times": {"this_property": ["Our DFT code, r²SCAN single point with Bader charges (5 atoms, 972 k-points): 28 s on 4 vCPUs (Intel Xeon)."]}}